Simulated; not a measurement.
{"formula": "Nb2V3Ir", "space_group": "P6_3/mmc", "property": "optical response and colour of a metal", "method": {"name": "r²SCAN", "program": "dft", "known_error": "In our tests on 21 metals, its reflectance near 633 nm missed the measured one by 4 percentage points in the median, but by 19 to 28 in copper, TiN and AuAl₂, and in an earlier test by 38 in VN."}, "notes": ["The spectrum is that of independent particles, without local fields or spin–orbit coupling. The free electrons' damping isn't calculated, but taken as 0.1 eV. The transitions between bands are smeared by 0.1 eV, and their lifetimes, which would smooth peaks and dips, are left out.", "A reflectance is a flat surface's at normal incidence, and the colour is that of its mirror reflection in daylight. They and ε are means over polarisations. The film is free-standing and has that mean ε, and the sunlight is AM1.5G. The sphere is far smaller than the wavelength, and a value for a range is a mean over photon energy.", "The lowest plasmon is taken as the first energy at which ε₁ rises through zero with an ε₂ under 2, or under 5 if that zero is sharp. The strongest peak of energy loss can lie far higher. Over 8 eV ε₁ often grazes zero, so the plasmon can be many eV wide, and another zero could have counted. Its energy hasn't been tested against measurement."], "values": {"unscreened_plasma_energy_of_free_electrons_eV": 2.99, "least_unscreened_plasma_energy_over_polarisations_eV": 2.44, "polarisation_of_plasmon_and_onset": "along c", "lowest_plasmon_eV": 9.93, "interband_onset_eV": null, "reflectance_percent": {"450 nm": 59, "550 nm": 63, "633 nm": 62, "650 nm": 62}, "permittivity_at_633_nm": {"ε1": 2.8, "ε2": 36}, "interband_ε2": {"0.5 eV": 88, "0.75 eV": 54, "1 eV": 45, "1.25 eV": 38, "1.5 eV": 38, "2 eV": 36, "3 eV": 18, "5 eV": 13}, "colour_CIELAB": {"L*": 83, "a*": -2, "b*": 3, "C*": 4}, "sunlight_absorbed_by_an_opaque_piece_percent": 38, "daylight_through_a_10_nm_film_percent": 12, "width_of_hyperbolic_range_eV": 0.0, "absorption_of_a_small_sphere_in_water_um2_per_um3": {"400 to 700 nm": 10, "700 to 1350 nm": 3.3}, "mean_interband_ε2_from_800_to_2500_nm": 49}, "structure": {"cell": {"a": 5.01, "c": 8.39}, "sites": [["Nb", "4f", "1/3", "2/3", 0.0559], ["V", "6h", 0.8285, 0.657, 0.25], ["Ir", "2a", 0, 0, 0]], "relaxed_in": "r²SCAN", "starting_structure": "a guess, made by putting other elements into another crystal's structure, and relaxing or resizing it with learned potentials"}, "ground_state": {"method": "r²SCAN", "program": "dft", "energy_above_hull_meV_per_atom": 27, "magnetic_order": "none"}, "notes_on_the_results": {"notes": ["The free electrons' plasma energy is 2.99 eV (2.4 across c and 3.9 along c). The plasmon is given for light polarised along c, where the crystal conducts best. That polarisation's ε₁ first rises through zero at 0.82 eV, but with an ε₂ of 43 that is too damped to count as a plasmon. The lowest zero that is sharp, or has little loss, is the plasmon at 9.93 eV.", "Up to 8 eV, the mean ε₂ of the transitions between bands has a local peak of 23 at 4.4 eV. For light polarised along c, the ε₂ of the transitions between bands is already over 1 at 0.3 eV, the lowest energy that is looked at, so no onset is given. A clear window, in which it stays under 1 just above the plasmon, is looked for only where the plasmon lies under 5 eV.", "At 633 nm, by axis, ε is −0.31 + 37i across c and 8.9 + 35i along c. Depending on the polarisation, it reflects 63% across c and 59% along c, a contrast of 4 points.", "The absorption of a small sphere of it in water has no strong, clear peak between 0.5 and 5 eV, but rises to 31 μm² per μm³ by 5 eV. The sphere's plasmon needs ε₁ near −3.5 and a small ε₂.", "From 3.49 eV to 3.73 eV, ε₁ is negative for one polarisation and positive for another, and that is the widest of several such stretches. But to count as hyperbolic it has to be larger in size than ε₂ in both, and no such range is 0.05 eV wide. Within that stretch it comes nearest at 3.56 eV, where ε is 3.1 + 15i across c and −0.39 + 18i along c."]}, "run_times": {"this_property": ["r²SCAN single point with independent-particle optics (12 atoms, 486 k-points, 200 bands, k·p interpolation between the k-points): 2.4 min on 4 vCPUs (AMD EPYC)."]}}